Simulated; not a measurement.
{"material": "amorphous Ta₈₂Al₁₈ oxide", "family": "optical oxide films and glasses", "design": {"base": "Ta", "second": "Al", "second_percent": 18, "third": null, "third_percent": 0, "fourth": null, "fourth_percent": 0}, "nominal_atomic_percent": {"Al": 5.42, "O": 69.88, "Ta": 24.7}, "method": "One cell of this glass, which learned potentials quenched from the melt and DFT then relaxed. One cell's values scatter about the glass's. Springs kept the hot anions from pairing. So fast a quench leaves more disorder than a real glass has, and the composition may really crystallise or unmix. VASP then calculated the cells in r²SCAN+rVV10 at one k-point, without spin. A cell counts as relaxed if no force is over 0.15 eV/Å. A learned potential proposes how the ions follow a strain or a field, and directions in which it slides are pinned. That can leave one cell's modulus a fifth too high. The moduli are Voigt's averages, an upper bound. Neighbours are counted within 1.32 times the cation's usual distance to its three nearest anions, and their means are over the cations. The mean bond length averages each kind of bond's median. The formation energy is from the elements' crystals and molecules, whose runs had their own cutoff and k-meshes, with no correction. The electrons' responses are plain r²SCAN's. The spectrum is of independent electrons on a finer mesh, with the empty bands raised by HSE06's shift. Tauc's line is fitted where α is 30,000 to 200,000 per cm, and no gap is given where it ends well below the cells' lowest transitions. The index is at 633 nm, from ε∞ in a finite field, with that spectrum's dispersion.", "check_against_measurements": {"summary": "Against measurements on dense films and bulk glasses of oxides and oxynitrides, this method's mean error, and its root-mean-square error in a change, were: density 1% low and 5% (45 cases); Young's modulus 18% low and 21% (29 cases); index 1% high and 3% (34 cases); dielectric constant κ 3% low and 37% (76 cases); Tauc gap 13% low and 23% (31 cases, and 1 with no value). Over amorphous materials of all sorts, they were 1% high and 2% for 50 bond lengths, and 1% high and 13% for 53 coordination numbers. No formation energy or thermal conductivity was compared.", "properties": {"density": {"bar": "met", "least_change_taken_as_resolved": "12%"}, "Young's modulus": {"bar": "missed, with an error in a change of 21% (23% among films), against a bar of 11% and 64% for predicting no change", "least_change_taken_as_resolved": "26%"}, "refractive index": {"bar": "missed, with an error in a change of 4.1% among films, against a bar of 3.5% and 19% for predicting no change", "least_change_taken_as_resolved": "7%"}, "dielectric constant κ": {"bar": "missed, with an error in a change of 37% (45% among films), against a bar of 15% and 90% for predicting no change", "least_change_taken_as_resolved": "57%"}, "Tauc gap": {"bar": "missed, with an error in a change of 23%, against a bar of 9% and 39% for predicting no change", "least_change_taken_as_resolved": "26%"}, "mean bond length": {"bar": "missed, with an error in a change of 2.7% among films, against a bar of 2% and 22% for predicting no change", "least_change_taken_as_resolved": "4%"}, "mean coordination number": {"bar": "missed, with an error in a change of 13% (15% among films), against a bar of 10% and 69% for predicting no change", "least_change_taken_as_resolved": "17%"}}}, "atoms_in_the_cell": {"Al": 5, "O": 70, "Ta": 25}, "density_g_per_cm3": 6.825, "youngs_modulus_gpa": 89.928, "mean_coordination": 5.4, "mean_bond_length_angstrom": 1.938, "formation_energy_ev_per_atom": -3.043, "bulk_modulus_gpa": 58.399, "shear_modulus_gpa": 36.164, "failures": [], "structure_from_the_learned_potential": {"cubic_cell_side_angstrom": 11.249, "positions_angstrom": {"Al": [[7.532, 8.602, 11.195], [2.917, 4.725, 1.177], [7.294, 4.036, 9.61], [0.362, 10.835, 2.851], [8.172, 4.069, 5.225]], "O": [[6.066, 8.969, 5.434], [1.661, 9.192, 6.457], [8.781, 4.837, 9.003], [3.143, 2.111, 0.399], [8.568, 1.513, 1.339], [9.504, 9.136, 7.367], [8.478, 3.002, 3.844], [1.031, 7.977, 10.953], [7.192, 10.864, 7.693], [10.521, 6.436, 7.66], [4.218, 0.464, 2.837], [4.531, 6.202, 7.103], [2.728, 9.688, 0.718], [3.112, 1.414, 5.605], [0.643, 9.917, 4.273], [6.442, 6.638, 8.93], [8.099, 7.059, 0.412], [5.133, 2.881, 4.055], [8.028, 2.487, 9.957], [6.75, 4.712, 11.109], [7.697, 6.915, 6.679], [8.733, 0.326, 4.934], [4.922, 0.031, 0.44], [9.524, 0.622, 7.679], [7.539, 9.889, 1.159], [1.021, 0.683, 6.799], [5.105, 8.839, 8.063], [2.969, 8.211, 9.621], [9.228, 6.286, 2.605], [2.066, 6.077, 8.172], [10.938, 4.265, 3.074], [1.9, 2.307, 8.689], [0.632, 7.18, 3.006], [6.283, 4.092, 8.188], [10.46, 7.761, 4.991], [9.807, 0.49, 10.345], [9.405, 5.333, 5.269], [2.202, 4.277, 10.816], [2.69, 8.591, 3.241], [0.169, 2.35, 0.885], [0.278, 9.555, 1.66], [1.686, 0.743, 2.464], [10.922, 3.089, 9.836], [0.22, 5.708, 10.049], [11.231, 9.713, 9.376], [5.36, 6.816, 3.845], [4.302, 0.125, 7.552], [8.188, 2.809, 6.473], [3.23, 7.618, 5.401], [9.247, 4.082, 0.653], [5.76, 8.454, 10.944], [6.572, 4.802, 5.45], [1.66, 0.37, 10.852], [3.984, 10.271, 5.336], [2.346, 6.413, 1.006], [8.319, 9.342, 9.843], [2.403, 10.464, 8.606], [4.457, 4.807, 1.953], [5.211, 9.24, 2.663], [2.608, 3.893, 6.675], [0.82, 2.559, 4.739], [2.16, 3.633, 2.352], [11.142, 3.645, 7.232], [3.707, 5.078, 4.739], [6.982, 4.899, 2.713], [6.792, 0.594, 3.087], [3.999, 6.039, 10.158], [10.493, 0.95, 3.057], [6.126, 0.738, 5.7], [1.149, 6.259, 5.397]], "Ta": [[6.278, 5.663, 7.222], [9.478, 2.247, 11.072], [2.775, 5.734, 6.274], [1.348, 8.263, 4.808], [9.542, 10.402, 8.982], [2.074, 6.39, 10.044], [10.492, 5.958, 3.796], [1.524, 2.474, 10.45], [8.093, 0.969, 6.541], [1.578, 8.169, 1.621], [1.288, 2.573, 6.571], [10.569, 4.79, 8.715], [5.601, 10.206, 6.91], [4.645, 1.2, 4.567], [6.022, 10.658, 1.822], [8.606, 1.322, 3.215], [0.692, 2.677, 2.779], [1.712, 9.738, 10.135], [5.252, 4.856, 3.598], [4.633, 8.435, 4.315], [2.566, 10.861, 6.749], [9.464, 7.481, 6.595], [4.954, 7.59, 9.554], [3.105, 0.412, 1.127], [7.952, 5.349, 1.137]]}}, "structure_relaxed_by_dft": {"cubic_cell_side_angstrom": 11.203, "positions_angstrom": {"Al": [[7.484, 8.536, 11.171], [2.947, 4.703, 1.116], [7.202, 3.964, 9.593], [0.404, 10.823, 2.813], [8.13, 4.11, 5.165]], "O": [[6.083, 8.945, 5.446], [1.677, 9.148, 6.454], [8.665, 4.782, 8.941], [3.154, 2.11, 0.316], [8.436, 1.484, 1.349], [9.429, 9.081, 7.305], [8.49, 3.008, 3.824], [1.006, 7.936, 10.9], [7.248, 10.841, 7.744], [10.439, 6.402, 7.633], [4.218, 0.464, 2.802], [4.483, 6.192, 7.108], [2.759, 9.657, 0.676], [3.142, 1.413, 5.595], [0.682, 9.93, 4.252], [6.395, 6.549, 8.952], [8.057, 6.975, 0.353], [5.124, 2.857, 4.034], [7.961, 2.42, 9.911], [6.68, 4.612, 11.116], [7.624, 6.854, 6.704], [8.75, 0.395, 4.979], [4.959, 0.057, 0.425], [9.535, 0.688, 7.684], [7.554, 9.804, 1.204], [1.009, 0.665, 6.716], [5.149, 8.807, 8.083], [2.928, 8.164, 9.545], [9.2, 6.286, 2.549], [2.003, 6.049, 8.112], [10.933, 4.289, 3.068], [1.846, 2.288, 8.614], [0.633, 7.211, 2.967], [6.165, 4.003, 8.189], [10.441, 7.773, 4.952], [9.738, 0.43, 10.327], [9.333, 5.408, 5.225], [2.15, 4.259, 10.749], [2.709, 8.568, 3.232], [0.144, 2.335, 0.852], [0.33, 9.559, 1.611], [1.717, 0.779, 2.432], [10.825, 3.04, 9.759], [0.164, 5.665, 10.02], [11.144, 9.665, 9.298], [5.364, 6.792, 3.838], [4.308, 0.112, 7.552], [8.194, 2.899, 6.46], [3.227, 7.59, 5.382], [9.218, 4.034, 0.64], [5.708, 8.388, 10.966], [6.508, 4.773, 5.434], [1.624, 0.378, 10.813], [4.013, 10.249, 5.307], [2.344, 6.388, 1.0], [8.234, 9.277, 9.807], [2.373, 10.462, 8.578], [4.471, 4.793, 1.925], [5.212, 9.208, 2.648], [2.62, 3.871, 6.646], [0.846, 2.546, 4.692], [2.177, 3.618, 2.289], [11.075, 3.65, 7.167], [3.683, 5.064, 4.703], [6.997, 4.864, 2.756], [6.753, 0.563, 3.187], [3.941, 5.984, 10.136], [10.463, 0.955, 3.008], [6.144, 0.769, 5.764], [1.137, 6.232, 5.323]], "Ta": [[6.216, 5.59, 7.238], [9.409, 2.174, 11.038], [2.746, 5.721, 6.244], [1.348, 8.263, 4.789], [9.431, 10.338, 8.901], [2.012, 6.358, 9.987], [10.468, 5.987, 3.753], [1.482, 2.443, 10.393], [8.088, 1.058, 6.569], [1.622, 8.149, 1.596], [1.281, 2.565, 6.548], [10.464, 4.737, 8.683], [5.648, 10.177, 6.93], [4.679, 1.163, 4.554], [6.041, 10.628, 1.827], [8.58, 1.308, 3.233], [0.708, 2.679, 2.754], [1.658, 9.704, 10.075], [5.236, 4.832, 3.594], [4.645, 8.413, 4.309], [2.579, 10.83, 6.716], [9.392, 7.41, 6.533], [4.916, 7.538, 9.548], [3.137, 0.421, 1.083], [7.925, 5.29, 1.138]]}}, "run_times": ["melt and quench on the learned potential PET-MAD-S 1.6 (with VASP's single points, to correct its pressure), 5 runs (99 to 100 atoms): 6,946 to 9,806 s each on 4 vCPUs (AMD EPYC).", "r²SCAN+rVV10 relaxation in VASP, 6 runs (99 to 100 atoms): 428 to 1,641 s each on 16 vCPUs (AMD EPYC, Intel Xeon).", "r²SCAN response to a field in VASP, 4 runs (99 to 100 atoms): 1,171 to 2,159 s each on 16 vCPUs (AMD EPYC, Intel Xeon).", "r²SCAN+rVV10 force constants in VASP, 4 runs (99 to 100 atoms): 468 to 894 s each on 16 vCPUs (AMD EPYC, Intel Xeon).", "r²SCAN+rVV10 elastic constants in VASP, 6 runs (99 to 100 atoms): 626 to 1,293 s each on 16 vCPUs (AMD EPYC, Intel Xeon).", "HSE06 levels in VASP, 4 runs (99 to 100 atoms): 209 to 467 s each on 16 vCPUs (AMD EPYC).", "r²SCAN optical spectrum in VASP, 4 runs (99 to 100 atoms): 417 to 936 s each on 16 vCPUs (AMD EPYC, Intel Xeon).", "melt and quench on the learned potential PET-MAD-S 1.6 (99 atoms): 3,576 s on 4 vCPUs (Intel Xeon)."]}